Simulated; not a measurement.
{"formula": "AgTeS2O8", "space_group": "C2/m", "property": "band gap and magnetic moments under pressure", "method": {"name": "r²SCAN+rVV10, from cells of slightly less and more volume with the shape and atoms relaxed, at 0 K", "program": "dft", "known_error": "In our tests of r²SCAN on nine mostly stiff crystals without moments, the gap's dE/d ln V was on average 1.0 eV from the measured one and its dE/dP 7 meV per GPa, though a soft crystal's error per GPa can be many times that, and those tests say nothing of a magnet's slopes."}, "notes": ["The slopes leave out spin–orbit coupling, which can change them.", "The remaining notes are on the crystal's structure and ground state.", "With spin–orbit coupling a gap in r²SCAN+rVV10 is usually too narrow, so it needn't be nearer the real one than the gap without.", "r²SCAN+rVV10 can choose the wrong magnetic order, or give one to a crystal that really has none."], "caution": "Some of these results are doubtful; see the notes after them.", "values": {"gap_slope_with_pressure_meV_per_GPa": 18.1, "gap_slope_with_log_volume_eV": -0.53, "least_direct_gap_slope_with_log_volume_eV": -0.31, "log_moment_slope_with_log_volume": 0.16, "hydrostatic_bulk_modulus_GPa": 29.2}, "structure": {"cell": {"a": 8.464, "b": 5.215, "c": 7.632, "beta": 100.72}, "sites": [["Ag", "2a", 0, 0, 0], ["Te", "2c", 0, 0, 0.5], ["S", "4i", 0.3903, 0, 0.2511], ["O", "4i", 0.2988, 0, 0.0719], ["O", "4i", 0.3021, 0, 0.3973], ["O", "8j", -0.0022, 0.2659, 0.7261]], "relaxed_in": "r²SCAN+rVV10", "starting_structure": "a calculated one from the Alexandria database"}, "ground_state": {"method": "r²SCAN+rVV10", "program": "dft", "energy_above_hull_meV_per_atom": 104, "band_gap_eV": 1.12, "band_gap_with_spin_orbit_eV": 1.01, "magnetic_order": "antiferromagnetic"}, "notes_on_the_results": {"notes": ["With 2% less and more volume (steps of 0.02 in ln V), and the shape and atoms relaxed, in the same magnetic order, the pressure changes by +0.65 and −0.52 GPa, which is a bulk modulus of 29.2 GPa. Each 1% of volume changes a by 0.71%, b by 0.10% and c by 0.31%, and the angles too.", "The r²SCAN+rVV10 gap changes by +11 meV when squeezed and by −10 meV when stretched, so dE/d ln V is −0.53 eV and dE/dP is 18.1 meV per GPa.", "The least direct gap changes by +7 meV when squeezed and by −6 meV when stretched, so its dE/d ln V is −0.31 eV and its dE/dP is 10.8 meV per GPa.", "The integral of the spin density's size, which is 0.09 μB per atom, changes by −0.33% when squeezed and by +0.33% when stretched, so d ln m/d ln V is 0.16.", "A slope of under 1 eV in the volume is within the method's error, so even its sign is unsure.", "The remaining notes are on the crystal's structure and ground state.", "The crystal's relaxation moved far from the starting structure.", "The crystal's strongest bonds, judged by their lengths, formed layers before its relaxation, and now form a three-dimensional network.", "Where a spin is spread over several atoms, as here, the gap in r²SCAN+rVV10 was typically about half of HSE06's in our tests."]}, "run_times": {"this_property": ["r²SCAN+rVV10 relaxation in a fixed cell, 11 runs (24 atoms, 120 k-points, spin-polarised): from 35 s (5 steps) to 62 s (7 steps) on 16 vCPUs (AMD EPYC), summing to 8.9 min.", "r²SCAN+rVV10 single point with band energies, 3 runs (24 atoms, 120 k-points, bands at 85 k-points, spin-polarised): 27 to 29 s each on 16 vCPUs (AMD EPYC), summing to 83 s.", "Together these used 2.7 vCPU-hours."]}}